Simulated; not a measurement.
{"series": "The ions of MoL2 (L neutral), in the gas", "what_changes": "the ligand L", "about": "These values are gathered from the members' own records, and the series may have further members that aren't given here. A pair of members is compared in the methods that have both. The methods disagree on it if two put it in opposite orders, each by more than any stated margin, and it's otherwise too close to tell if one is within that margin. Signs are counted likewise. A percentage is null where the mean size is within the margin. Agreement between methods doesn't show that they're right.", "quantities": [{"quantity": "the vertical ionisation energy, in eV", "methods_and_checks": ["Single points in PySCF, in a triple-zeta basis with diffuse functions (quadruple zeta for CCSD(T)), on ωB97X-D3(BJ) structures, with a shared spin–orbit shift and, unless the value is vertical, zero-point energy. A member may never have been made. The check that follows covers only the members that are marked as within it. On 24 measured vertical ionisation energies of transition metals' compounds (d⁰ and d¹⁰ halides and oxides, metallocenes and two carbonyls), ωB97M-V is off by a mean of 0.22 eV (2.3%), which passes the limit of 5% that was set beforehand, as do its trends."], "members": [{"member": "Mo(C6H6)2 (L = C6H6, benzene)", "ωB97M-V": 5.25, "PBE0-D3(BJ)": 5.27, "r²SCAN-D4": 5.3, "B2GP-PLYP-D3(BJ)": 5.48}, {"member": "Mo(PhEt)2 (L = PhEt, ethylbenzene)", "ωB97M-V": 5.09, "PBE0-D3(BJ)": 5.09, "r²SCAN-D4": 5.12, "B2GP-PLYP-D3(BJ)": 5.31}, {"member": "Mo(CO)2 (L = CO, carbonyl)", "note": "It's within the check. The singlet of Mo(CO)2 lies too close to its triplet to be sure of its spin.", "ωB97M-V": 7.27, "PBE0-D3(BJ)": 7.47, "r²SCAN-D4": 7.58, "B2GP-PLYP-D3(BJ)": 7.62, "CCSD(T)": 7.46}, {"member": "Mo(PF3)2 (L = PF3, trifluorophosphine)", "note": "The singlet of Mo(PF3)2 lies too close to its triplet to be sure of its spin.", "ωB97M-V": 7.56, "PBE0-D3(BJ)": 7.62, "r²SCAN-D4": 7.63, "B2GP-PLYP-D3(BJ)": 7.84}, {"member": "Mo(PMe3)2 (L = PMe3, trimethylphosphine)", "ωB97M-V": 4.11, "PBE0-D3(BJ)": 3.77, "r²SCAN-D4": 3.77, "B2GP-PLYP-D3(BJ)": 4.01}, {"member": "Mo(NCMe)2 (L = NCMe, acetonitrile)", "note": "Mo(NCMe)2 has 2 further Mo–C contacts at a bonding distance (2.01 Å).", "ωB97M-V": 7.53, "PBE0-D3(BJ)": 7.56, "r²SCAN-D4": 7.51, "B2GP-PLYP-D3(BJ)": 7.46, "CCSD(T)": 7.57}], "agreement": {"margin": 0.05, "all methods": {"on_each_member's_sign": {"agree": 6, "disagree": 0}, "on_each_pair's_order": {"agree": 12, "disagree": 1, "too_close_to_tell": 2}}, "PBE0-D3(BJ) against ωB97M-V": {"on_each_member's_sign": {"agree": 6, "disagree": 0}, "on_each_pair's_order": {"agree": 14, "disagree": 0, "too_close_to_tell": 1}, "mean_difference": -0.005, "mean_absolute_difference_as_percent_of_the_mean_size": 1.8, "mean_absolute_difference_in_changes_between_members_as_percent_of_their_mean_size": 10.9}, "r²SCAN-D4 against ωB97M-V": {"on_each_member's_sign": {"agree": 6, "disagree": 0}, "on_each_pair's_order": {"agree": 12, "disagree": 1, "too_close_to_tell": 2}, "mean_difference": 0.0167, "mean_absolute_difference_as_percent_of_the_mean_size": 2.2, "mean_absolute_difference_in_changes_between_members_as_percent_of_their_mean_size": 13.3}, "B2GP-PLYP-D3(BJ) against ωB97M-V": {"on_each_member's_sign": {"agree": 6, "disagree": 0}, "on_each_pair's_order": {"agree": 13, "disagree": 1, "too_close_to_tell": 1}, "mean_difference": 0.152, "mean_absolute_difference_as_percent_of_the_mean_size": 3.4, "mean_absolute_difference_in_changes_between_members_as_percent_of_their_mean_size": 12.4}, "CCSD(T) against ωB97M-V": {"on_each_member's_sign": {"agree": 2, "disagree": 0}, "on_each_pair's_order": {"agree": 1, "disagree": 0}, "mean_difference": 0.115, "mean_absolute_difference_as_percent_of_the_mean_size": 1.6, "mean_absolute_difference_in_changes_between_members_as_percent_of_their_mean_size": 57.7}}}, {"quantity": "the adiabatic ionisation energy, in eV", "methods_and_checks": ["Single points in PySCF, in a triple-zeta basis with diffuse functions (quadruple zeta for CCSD(T)), on ωB97X-D3(BJ) structures, with a shared spin–orbit shift and, unless the value is vertical, zero-point energy. A member may never have been made. Each ion has the lowest form that any start reached. Other isomers weren't searched for, and may lie lower. The check that follows covers only the members that are marked as within it. On 23 measured adiabatic ionisation energies of transition metals' compounds (small oxides, carbonyls, Cp compounds and three monofluorides), ωB97M-V is off by a mean of 0.22 eV (2.9%), which passes the limit of 5% that was set beforehand, as do its trends."], "members": [{"member": "Mo(C6H6)2 (L = C6H6, benzene)", "ωB97M-V": 5.28, "PBE0-D3(BJ)": 5.31, "r²SCAN-D4": 5.33, "B2GP-PLYP-D3(BJ)": 5.51}, {"member": "Mo(PhEt)2 (L = PhEt, ethylbenzene)", "ωB97M-V": 5.11, "PBE0-D3(BJ)": 5.13, "r²SCAN-D4": 5.15, "B2GP-PLYP-D3(BJ)": 5.34}, {"member": "Mo(CO)2 (L = CO, carbonyl)", "note": "It's within the check. CCSD(T) is unsure, since its triples move it by 0.76 eV for this value. The singlet of Mo(CO)2 lies too close to its triplet to be sure of its spin.", "ωB97M-V": 6.62, "PBE0-D3(BJ)": 7.08, "r²SCAN-D4": 7.32, "B2GP-PLYP-D3(BJ)": 7.12, "CCSD(T)": 6.81}, {"member": "Mo(PF3)2 (L = PF3, trifluorophosphine)", "note": "The singlet of Mo(PF3)2 lies too close to its triplet to be sure of its spin. The quartet of Mo(PF3)2⁺ lies too close to its sextet to be sure of its spin.", "ωB97M-V": 6.66, "PBE0-D3(BJ)": 6.74, "r²SCAN-D4": 6.89, "B2GP-PLYP-D3(BJ)": 6.94}, {"member": "Mo(PMe3)2 (L = PMe3, trimethylphosphine)", "ωB97M-V": 4.03, "PBE0-D3(BJ)": 3.7, "r²SCAN-D4": 3.7, "B2GP-PLYP-D3(BJ)": 3.93}, {"member": "Mo(NCMe)2 (L = NCMe, acetonitrile)", "note": "Mo(NCMe)2 has 2 further Mo–C contacts at a bonding distance (2.01 Å). Mo(NCMe)2⁺ has 2 stretched or broken Mo–C bonds (3.30 Å). So this value isn't comparable with an intact ion's. CCSD(T) is unsure, since its triples move it by 0.76 eV for this value.", "ωB97M-V": 5.11, "PBE0-D3(BJ)": 5.32, "r²SCAN-D4": 5.48, "B2GP-PLYP-D3(BJ)": 5.31, "CCSD(T)": 5.32}], "agreement": {"margin": 0.05, "all methods": {"on_each_member's_sign": {"agree": 6, "disagree": 0}, "on_each_pair's_order": {"agree": 12, "disagree": 1, "too_close_to_tell": 2}}, "PBE0-D3(BJ) against ωB97M-V": {"on_each_member's_sign": {"agree": 6, "disagree": 0}, "on_each_pair's_order": {"agree": 12, "disagree": 0, "too_close_to_tell": 3}, "mean_difference": 0.0783, "mean_absolute_difference_as_percent_of_the_mean_size": 3.4, "mean_absolute_difference_in_changes_between_members_as_percent_of_their_mean_size": 25.6}, "r²SCAN-D4 against ωB97M-V": {"on_each_member's_sign": {"agree": 6, "disagree": 0}, "on_each_pair's_order": {"agree": 12, "disagree": 1, "too_close_to_tell": 2}, "mean_difference": 0.177, "mean_absolute_difference_as_percent_of_the_mean_size": 5.2, "mean_absolute_difference_in_changes_between_members_as_percent_of_their_mean_size": 35.4}, "B2GP-PLYP-D3(BJ) against ωB97M-V": {"on_each_member's_sign": {"agree": 6, "disagree": 0}, "on_each_pair's_order": {"agree": 13, "disagree": 0, "too_close_to_tell": 2}, "mean_difference": 0.223, "mean_absolute_difference_as_percent_of_the_mean_size": 4.7, "mean_absolute_difference_in_changes_between_members_as_percent_of_their_mean_size": 18.2}, "CCSD(T) against ωB97M-V": {"on_each_member's_sign": {"agree": 2, "disagree": 0}, "on_each_pair's_order": {"agree": 1, "disagree": 0}, "mean_difference": 0.2, "mean_absolute_difference_as_percent_of_the_mean_size": 3.4, "mean_absolute_difference_in_changes_between_members_as_percent_of_their_mean_size": 1.3}}}, {"quantity": "the adiabatic electron affinity, in eV", "methods_and_checks": ["Single points in PySCF, in a triple-zeta basis with diffuse functions (quadruple zeta for CCSD(T)), on ωB97X-D3(BJ) structures, with a shared spin–orbit shift and, unless the value is vertical, zero-point energy. A member may never have been made. Each ion has the lowest form that any start reached. Other isomers weren't searched for, and may lie lower. The check that follows covers only the members that are marked as within it. On 36 measured adiabatic electron affinities of transition metals' compounds (mostly oxides and carbonyls, with only two halides), ωB97M-V is off by a mean of 0.20 eV (9.8%), which passes the limit of 12% that was set beforehand, as do its trends."], "members": [{"member": "Mo(C6H6)2 (L = C6H6, benzene)", "note": "No form of Mo(C6H6)2⁻ was found that holds its electron and lies less than 1 eV above Mo(C6H6)2, in ωB97X-D3(BJ) and without zero-point energy."}, {"member": "Mo(PhEt)2 (L = PhEt, ethylbenzene)", "note": "No form of Mo(PhEt)2⁻ was found that holds its electron and lies less than 1 eV above Mo(PhEt)2, in ωB97X-D3(BJ) and without zero-point energy."}, {"member": "Mo(CO)2 (L = CO, carbonyl)", "note": "It's within the check. ωB97M-V is 0.37 eV from CCSD(T) for this value, so the main value is unsure. The singlet of Mo(CO)2 lies too close to its triplet to be sure of its spin.", "ωB97M-V": 1.09, "PBE0-D3(BJ)": 1.27, "r²SCAN-D4": 1.39, "B2GP-PLYP-D3(BJ)": 1.35, "CCSD(T)": 1.46}, {"member": "Mo(PF3)2 (L = PF3, trifluorophosphine)", "note": "The singlet of Mo(PF3)2 lies too close to its triplet to be sure of its spin.", "ωB97M-V": 1.65, "PBE0-D3(BJ)": 1.78, "r²SCAN-D4": 1.87, "B2GP-PLYP-D3(BJ)": 1.89}, {"member": "Mo(PMe3)2 (L = PMe3, trimethylphosphine)", "note": "In ωB97M-V the anion lies above the neutral and a free electron, so it's at best metastable. The methods disagree on the spin of Mo(PMe3)2⁻: the quartet is lower in B2GP-PLYP-D3(BJ), by up to 0.08 eV. The relaxed Mo(PMe3)2⁻ is taken as the sextet in every method. Mo(PMe3)2⁻ holds its electron so weakly that more diffuse functions might bind it markedly more.", "ωB97M-V": -0.38, "PBE0-D3(BJ)": 0.09, "r²SCAN-D4": 0.28, "B2GP-PLYP-D3(BJ)": -0.11}, {"member": "Mo(NCMe)2 (L = NCMe, acetonitrile)", "note": "Mo(NCMe)2 has 2 further Mo–C contacts at a bonding distance (2.01 Å). Mo(NCMe)2⁻ has 1 stretched or broken Mo–N bond (3.36 Å), 1 stretched or broken C–C bond (3.06 Å) and 1 new Mo–C contact at a bonding distance (2.17 Å). So this value isn't comparable with an intact ion's. That form came from a start with a ligand already split, which anions with most other ligands didn't have. The methods disagree on the spin of Mo(NCMe)2⁻: the doublet is lower in B2GP-PLYP-D3(BJ), by up to 0.04 eV. The relaxed Mo(NCMe)2⁻ is taken as the quartet in every method.", "ωB97M-V": 2.09, "PBE0-D3(BJ)": 1.79, "r²SCAN-D4": 1.81, "B2GP-PLYP-D3(BJ)": 1.9, "CCSD(T)": 2.05}], "agreement": {"margin": 0.05, "all methods": {"on_each_member's_sign": {"agree": 3, "disagree": 1}, "on_each_pair's_order": {"agree": 5, "disagree": 1}}, "PBE0-D3(BJ) against ωB97M-V": {"on_each_member's_sign": {"agree": 3, "disagree": 1}, "on_each_pair's_order": {"agree": 5, "disagree": 0, "too_close_to_tell": 1}, "mean_difference": 0.12, "mean_absolute_difference_as_percent_of_the_mean_size": 20.7, "mean_absolute_difference_in_changes_between_members_as_percent_of_their_mean_size": 29.6}, "r²SCAN-D4 against ωB97M-V": {"on_each_member's_sign": {"agree": 3, "disagree": 1}, "on_each_pair's_order": {"agree": 5, "disagree": 1}, "mean_difference": 0.225, "mean_absolute_difference_as_percent_of_the_mean_size": 28.0, "mean_absolute_difference_in_changes_between_members_as_percent_of_their_mean_size": 36.4}, "B2GP-PLYP-D3(BJ) against ωB97M-V": {"on_each_member's_sign": {"agree": 4, "disagree": 0}, "on_each_pair's_order": {"agree": 5, "disagree": 0, "too_close_to_tell": 1}, "mean_difference": 0.145, "mean_absolute_difference_as_percent_of_the_mean_size": 18.4, "mean_absolute_difference_in_changes_between_members_as_percent_of_their_mean_size": 17.6}, "CCSD(T) against ωB97M-V": {"on_each_member's_sign": {"agree": 2, "disagree": 0}, "on_each_pair's_order": {"agree": 1, "disagree": 0}, "mean_difference": 0.165, "mean_absolute_difference_as_percent_of_the_mean_size": 12.9, "mean_absolute_difference_in_changes_between_members_as_percent_of_their_mean_size": 41.0}}}, {"quantity": "the peak of the total cross section for ionisation by electrons, in Å²", "methods_and_checks": ["The binary-encounter-Bethe (BEB) model, on PySCF's Hartree–Fock orbitals with its threshold moved to DFT's ionisation energy, or on G₀W₀'s levels from ωB97X-D3(BJ). Both have core potentials beyond Ne. On 1 measured peak cross section of a transition metal's compound, BEB on Hartree–Fock's levels is off by 0.30 Å² (2.0%), but that is too few to judge."], "members": [{"member": "Mo(C6H6)2 (L = C6H6, benzene)", "BEB on Hartree–Fock's levels": 34.8, "BEB on G₀W₀'s levels": 39.6}, {"member": "Mo(PhEt)2 (L = PhEt, ethylbenzene)", "BEB on Hartree–Fock's levels": 45.1, "BEB on G₀W₀'s levels": 51.7}, {"member": "Mo(CO)2 (L = CO, carbonyl)", "note": "The singlet of Mo(CO)2 lies too close to its triplet to be sure of its spin.", "BEB on Hartree–Fock's levels": 11.6, "BEB on G₀W₀'s levels": 13.7}, {"member": "Mo(PF3)2 (L = PF3, trifluorophosphine)", "note": "The singlet of Mo(PF3)2 lies too close to its triplet to be sure of its spin.", "BEB on Hartree–Fock's levels": 15.9, "BEB on G₀W₀'s levels": 19.3}, {"member": "Mo(PMe3)2 (L = PMe3, trimethylphosphine)", "note": "G₀W₀'s first level is over 10% from ωB97M-V's vertical ionisation energy, so the rates, which depend strongly on the threshold, are rougher than usual.", "BEB on Hartree–Fock's levels": 32.8, "BEB on G₀W₀'s levels": 40.7}, {"member": "Mo(NCMe)2 (L = NCMe, acetonitrile)", "note": "Mo(NCMe)2 has 2 further Mo–C contacts at a bonding distance (2.01 Å).", "BEB on Hartree–Fock's levels": 17.4, "BEB on G₀W₀'s levels": 20.4}], "agreement": {"BEB on G₀W₀'s levels against BEB on Hartree–Fock's levels": {"on_each_member's_sign": {"agree": 6, "disagree": 0}, "on_each_pair's_order": {"agree": 14, "disagree": 1}, "mean_difference": 4.63, "mean_absolute_difference_as_percent_of_the_mean_size": 17.6, "mean_absolute_difference_in_changes_between_members_as_percent_of_their_mean_size": 17.2}}}, {"quantity": "the mean static electronic polarisability, in Å³", "methods_and_checks": ["ωB97M-V without its VV10 term, in PySCF, with all electrons in x2c-TZVPPall and diffuse functions. The polarisability is the electronic part alone, from the dipole in small static fields. The check that follows covers only the members that are marked as within it. On 16 measured polarisabilities (of hydrides, halides, three metallocenes and OsO4), ωB97M-V is off by a mean of 0.31 Å³ (3.6%), which passes the limit of 6% that was set beforehand, as do its trends."], "members": [{"member": "Mo(C6H6)2 (L = C6H6, benzene)", "ωB97M-V": 24.9}, {"member": "Mo(PhEt)2 (L = PhEt, ethylbenzene)", "ωB97M-V": 32.6}, {"member": "Mo(CO)2 (L = CO, carbonyl)", "note": "The singlet of Mo(CO)2 lies too close to its triplet to be sure of its spin.", "ωB97M-V": 12.5}, {"member": "Mo(PF3)2 (L = PF3, trifluorophosphine)", "note": "The singlet of Mo(PF3)2 lies too close to its triplet to be sure of its spin.", "ωB97M-V": 14.5}, {"member": "Mo(PMe3)2 (L = PMe3, trimethylphosphine)", "ωB97M-V": 36.2}, {"member": "Mo(NCMe)2 (L = NCMe, acetonitrile)", "note": "Mo(NCMe)2 has 2 further Mo–C contacts at a bonding distance (2.01 Å).", "ωB97M-V": 16.0}]}]}